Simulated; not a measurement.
{"material": "I4/mmm ZrH₂(101) on Fm-3m Co₂FeAl(100)", "family": "joints between two conductors", "design": {"substrate": "Co2FeAl", "film": "ZrH2", "fit": 1}, "method": "One abrupt interface between two stoichiometric slabs in vacuum, at 0 K, with the film strained to the substrate. Indices are on the axes of each space group's standard setting. Each crystal was relaxed beforehand in r²SCAN+rVV10 in VASP. The learned potential PET-MAD ranked its faces and endings, and with D3 chose the arrangement, and but for magnetic metals and some other magnets set the film's thinning and inner displacements and each slab's far face, which DFT holds as they are. r²SCAN+rVV10 in our DFT code (PAW, 480 eV, dipole correction) relaxed up to 6 Å on each side of the interface, and the same atoms of each slab alone, for up to three pairs of endings. The values are those of the pair with the highest work of separation less the cost of its two cuts, which is the potential's less what the bare slabs gain in DFT.", "check_against_measurements": {"summary": "The works were compared with published values for 30 pairs. The 6 pairs of solid elements, whose values rest on estimated surface energies, were 0.27 J/m² off (root mean square), but the 24 of a metal on a carbide, nitride or boride, mostly measured as liquid drops and then raised by 28% (the median by which the solid metals' calculated surface energies exceed their liquids' measured surface tensions), were 1.3 J/m² too high on average, and their differences hardly beat predicting none (1.15 against 1.26 J/m²). The work functions of 41 faces, nearly all of elements, were 0.31 eV off, and 0.11 eV too low on average. Works between other compounds, and the distance, are unchecked. About a fifth of the library was added after this comparison: most of its magnets, ordered alloys and semimetals, every crystal of over 24 atoms, and those with Pr, Nd or a noble gas.", "properties": {"work of separation": {"bar": "missed, with an error in a change of 1.18 J/m², against a bar of 0.45 and 1.44 for predicting no change", "least_change_taken_as_resolved": "1.45 J/m²"}, "contact potential": {"bar": "missed, with an error in a change of 0.41 eV, against a bar of 0.30 and 0.82 for predicting no change", "least_change_taken_as_resolved": "0.45 eV"}}}, "warnings": ["Nothing tests how far the two crystals would react in time, or whether this interface could be grown. Other faces, endings or oxygen contents can give very different values."], "substrate": {"formula": "Co2FeAl", "space_group": "Fm-3m", "lattice_lengths_A": [5.644, 5.644, 5.644], "face": "(100)", "cells_in_the_ending": 1, "outer_planes_before_relaxing": "Co₂, FeAl at 1.4 Å, Co₂ at 2.8 Å", "on_the_relaxed_bare_face": "each element's outermost atom lies at a depth of 0.0 Å for Co, 1.5 Å for Al and 1.5 Å for Fe", "bare_work_function_eV": 4.2}, "film": {"formula": "ZrH2", "space_group": "I4/mmm", "lattice_lengths_A": [3.508, 3.508, 4.443], "face": "(101)", "cells_in_the_ending": 1, "outer_planes_before_relaxing": "H, Zr at 0.7 Å, H at 1.4 Å, H at 2.8 Å", "on_the_relaxed_bare_face": "each element's outermost atom lies at a depth of 0.0 Å for H and 0.9 Å for Zr", "note": "The lattice lengths are the unstrained crystal's, and the bare levels the strained film's.", "bare_work_function_eV": 3.91}, "fit": "5 cells of ZrH₂(101) on 3 of Co₂FeAl(100), with [10-1] along [001], in 47.8 Å² and 120 atoms; the film is strained by −0.3% and −3.5% in the plane and +1.9% along its normal", "values": {"work_of_separation_J_per_m2": 3.7, "shortest_distance_across_A": 1.61, "contact_potential_eV": -0.29}, "standard_errors": {"work_of_separation_J_per_m2": 0.6, "contact_potential_eV": 0.09, "shortest_distance_across_A": 0.09}, "definitions": {"work_of_separation_J_per_m2": "The energy to part the interface into two relaxed slabs, with the film still strained.", "shortest_distance_across_A": "The shortest distance between an atom of the substrate and one of the film.", "contact_potential_eV": "The film's work function less the substrate's, on the bare faces that join.", "standard_errors": "Rough allowances for tied endings, a field in a slab, charge in r²SCAN's bands or a semimetal's gap on the k-mesh. They aren't statistical, and leave out the method's own error."}, "search": ["the learned potential PET-MAD, with D3's dispersion, relaxed 32 placings of 2 pairs of endings, and has a work of separation of 3.54 J/m² for this one", "Co₂FeAl ends, before relaxing and in one cell of its face, in Co₂, FeAl at 1.4 Å, Co₂ at 2.8 Å", "ZrH₂ ends, before relaxing and in one cell of its face, in H, Zr at 0.7 Å, H at 1.4 Å, H at 2.8 Å", "the potential has no spin, and was given Ni in place of Co and Cr in place of Fe", "in the search, ferromagnetic Co₂FeAl kept its bulk's structure throughout"], "other_endings": ["in the same DFT with Co₂FeAl ending in FeAl, Co₂ at 1.4 Å, FeAl at 2.8 Å, which ranks 1.18 J/m² behind: contact potential −0.12 eV and work of separation 2.51 J/m², with a bare work function of 4.02 eV for Co₂FeAl and H–Fe nearest across (its joined cell's furthest atom, of H, moved 0.38 Å)", "another pair of endings ties with the first, in this ranking or in the potential's alone, so its values could have come first"], "bonding": "shortest distance across 1.61 Å (H–Co, the film's atom first); contacts within 1.17 times their covalent radii and 0.7 Å of both atoms' shortest: H–Co 10.5 per nm² at 1.61–1.68 Å, Zr–Co 2.1 per nm² at 2.49 Å", "structure": {"cell_A": [[3.991, 3.991, 0.0], [-7.981, 3.991, 0.0], [0.0, 0.0, 38.4]], "symbols": "Fe Al Co Co Fe Al Co Co Fe Al Co Co Fe Al Co Co Fe Al Co Co Fe Al Co Co Fe Al Co Co Fe Al Co Co Fe Al Co Co Fe Al Co Co Fe Al Co Co Fe Al Co Co Fe Al Co Co Fe Al Co Co Fe Al Co Co H Zr H H Zr H H Zr H H Zr H H Zr H H Zr H H Zr H H Zr H H Zr H H Zr H H Zr H H Zr H H Zr H H Zr H H Zr H H Zr H H Zr H H Zr H H Zr H H Zr H", "substrate_atoms": 60, "positions_from_the_learned_potential_A": [[-2.0, 5.99, 7.05], [-3.99, 3.99, 7.05], [-3.99, 5.99, 8.46], [-2.0, 3.99, 8.46], [-3.99, 3.99, 9.87], [-2.0, 5.99, 9.87], [-2.0, 3.99, 11.28], [-3.99, 5.99, 11.28], [-2.0, 5.99, 12.69], [-3.99, 3.99, 12.69], [-3.99, 5.99, 14.1], [-2.0, 3.99, 14.1], [-3.99, 3.99, 15.51], [-2.0, 5.99, 15.51], [-2.0, 3.99, 16.92], [-3.99, 5.99, 16.92], [-2.0, 5.99, 18.34], [-3.99, 3.99, 18.34], [-3.99, 5.99, 19.75], [-2.0, 3.99, 19.75], [2.0, 2.0, 7.05], [0.0, 0.0, 7.05], [0.0, 2.0, 8.46], [-5.99, 3.99, 8.46], [0.0, 0.0, 9.87], [2.0, 2.0, 9.87], [-5.99, 3.99, 11.28], [-0.0, 2.0, 11.28], [2.0, 2.0, 12.69], [0.0, 0.0, 12.69], [-0.0, 2.0, 14.1], [-5.99, 3.99, 14.1], [0.0, 0.0, 15.51], [2.0, 2.0, 15.51], [-5.99, 3.99, 16.92], [-0.0, 2.0, 16.92], [2.0, 2.0, 18.34], [0.0, 0.0, 18.34], [-0.0, 2.0, 19.75], [-5.99, 3.99, 19.75], [-2.0, 2.0, 7.05], [-0.0, 3.99, 7.05], [-3.99, 2.0, 8.46], [2.0, 3.99, 8.46], [-0.0, 3.99, 9.87], [-2.0, 2.0, 9.87], [2.0, 3.99, 11.28], [-3.99, 2.0, 11.28], [-2.0, 2.0, 12.69], [-0.0, 3.99, 12.69], [0.0, 5.99, 14.1], [2.0, 3.99, 14.1], [-0.0, 3.99, 15.51], [-2.0, 2.0, 15.51], [2.0, 3.99, 16.92], [0.0, 5.99, 16.92], [-2.0, 2.0, 18.34], [-0.0, 3.99, 18.34], [0.0, 5.99, 19.75], [2.0, 3.99, 19.75], [2.07, 2.42, 31.35], [3.42, 3.76, 30.46], [0.8, 1.14, 29.75], [3.58, 3.93, 28.41], [0.96, 1.31, 27.61], [2.33, 2.68, 26.89], [1.06, 1.41, 25.53], [2.42, 2.77, 24.8], [-0.22, 0.12, 24.0], [2.44, 2.81, 22.71], [0.56, 3.36, 21.94], [1.13, 1.53, 21.24], [-2.72, 7.2, 31.35], [-5.36, 4.56, 30.46], [-3.99, 5.93, 29.75], [-5.2, 4.72, 28.41], [-3.83, 6.1, 27.61], [-6.45, 3.48, 26.89], [-3.73, 6.19, 25.53], [-6.37, 3.56, 24.8], [-5.01, 4.91, 24.09], [-6.36, 3.57, 22.72], [-0.16, 0.14, 21.84], [-3.66, 6.24, 21.34], [-3.52, 4.01, 31.35], [-2.17, 5.36, 30.46], [-4.79, 2.74, 29.75], [-2.01, 5.52, 28.41], [-4.63, 2.91, 27.61], [-3.26, 4.27, 26.89], [-4.53, 3.0, 25.54], [-3.17, 4.36, 24.82], [-1.82, 5.71, 24.04], [-3.12, 4.37, 22.73], [-5.0, 4.9, 21.98], [-4.39, 3.04, 21.3], [-0.33, 4.81, 31.35], [-2.97, 2.17, 30.46], [-1.6, 3.54, 29.75], [-2.81, 2.33, 28.41], [-1.43, 3.71, 27.61], [-0.07, 5.07, 26.89], [-1.34, 3.79, 25.54], [0.02, 5.16, 24.81], [-2.62, 2.52, 24.07], [0.03, 5.19, 22.73], [-1.8, 5.76, 21.9], [-1.32, 3.9, 21.3], [-1.12, 1.62, 31.35], [0.23, 2.97, 30.46], [1.59, 4.33, 29.75], [0.38, 3.13, 28.41], [1.76, 4.5, 27.61], [-0.87, 1.88, 26.89], [1.85, 4.6, 25.53], [-0.77, 1.96, 24.8], [0.58, 3.32, 24.05], [-0.73, 1.96, 22.72], [-2.56, 2.49, 21.96], [1.95, 4.64, 21.3]], "relaxed_positions_A": [[-2.0, 5.99, 7.05], [-3.99, 3.99, 7.05], [-3.99, 5.99, 8.46], [-2.0, 3.99, 8.46], [-3.99, 3.99, 9.87], [-2.0, 5.99, 9.87], [-2.0, 3.99, 11.28], [-3.99, 5.99, 11.28], [-2.0, 5.99, 12.69], [-3.99, 3.99, 12.69], [-3.99, 5.99, 14.1], [-2.0, 3.99, 14.1], [-3.99, 3.99, 15.51], [-1.99, 5.99, 15.51], [-2.0, 3.99, 16.92], [-4.0, 5.98, 16.91], [-2.0, 5.98, 18.32], [-3.99, 4.0, 18.34], [-3.95, 6.02, 19.7], [-1.95, 3.99, 19.73], [2.0, 2.0, 7.05], [0.0, 0.0, 7.05], [0.0, 2.0, 8.46], [-5.99, 3.99, 8.46], [0.0, 0.0, 9.87], [2.0, 2.0, 9.87], [-5.99, 3.99, 11.28], [0.0, 2.0, 11.28], [2.0, 2.0, 12.69], [0.0, 0.0, 12.69], [0.0, 2.0, 14.1], [-5.99, 3.99, 14.1], [0.0, 0.0, 15.51], [1.99, 1.99, 15.5], [-5.98, 4.0, 16.92], [0.0, 2.0, 16.92], [2.0, 2.0, 18.35], [-0.01, -0.0, 18.29], [-0.01, 1.97, 19.72], [-6.05, 3.96, 19.73], [-2.0, 2.0, 7.05], [0.0, 3.99, 7.05], [-3.99, 2.0, 8.46], [2.0, 3.99, 8.46], [0.0, 3.99, 9.87], [-2.0, 2.0, 9.87], [2.0, 3.99, 11.28], [-3.99, 2.0, 11.28], [-2.0, 2.0, 12.69], [0.0, 3.99, 12.69], [0.0, 5.99, 14.1], [2.0, 3.99, 14.1], [-0.0, 3.99, 15.51], [-1.99, 2.0, 15.51], [1.99, 3.99, 16.92], [0.01, 5.99, 16.92], [-2.0, 2.0, 18.33], [0.01, 3.99, 18.33], [-0.02, 6.0, 19.73], [2.01, 4.03, 19.71], [2.09, 2.39, 31.23], [3.44, 3.74, 30.34], [0.82, 1.12, 29.63], [3.6, 3.9, 28.29], [0.98, 1.29, 27.49], [2.35, 2.65, 26.77], [1.07, 1.37, 25.4], [2.43, 2.74, 24.64], [-0.21, 0.09, 23.87], [2.43, 2.75, 22.56], [0.54, 3.36, 21.77], [1.12, 1.48, 20.86], [-2.7, 7.18, 31.23], [-5.34, 4.54, 30.34], [-3.97, 5.91, 29.63], [-5.18, 4.7, 28.29], [-3.81, 6.08, 27.49], [-6.43, 3.45, 26.77], [-3.73, 6.16, 25.4], [-6.35, 3.53, 24.64], [-5.0, 4.89, 23.92], [-6.34, 3.55, 22.61], [-0.13, 0.12, 21.71], [-3.68, 6.23, 21.28], [-3.5, 3.99, 31.23], [-2.15, 5.34, 30.34], [-4.77, 2.71, 29.63], [-1.99, 5.5, 28.29], [-4.61, 2.88, 27.49], [-3.24, 4.25, 26.77], [-4.52, 2.97, 25.41], [-3.16, 4.33, 24.65], [-1.81, 5.68, 23.89], [-3.13, 4.32, 22.58], [-4.98, 4.87, 21.78], [-4.36, 2.98, 21.03], [-0.3, 4.79, 31.23], [-2.94, 2.14, 30.34], [-1.58, 3.51, 29.63], [-2.79, 2.31, 28.29], [-1.41, 3.68, 27.49], [-0.05, 5.05, 26.77], [-1.33, 3.76, 25.41], [0.03, 5.13, 24.64], [-2.61, 2.49, 23.92], [0.02, 5.17, 22.6], [-1.81, 5.77, 21.73], [-1.32, 3.91, 21.23], [-1.1, 1.59, 31.23], [0.25, 2.94, 30.34], [1.62, 4.31, 29.63], [0.41, 3.1, 28.29], [1.78, 4.48, 27.49], [-0.84, 1.86, 26.77], [1.86, 4.56, 25.4], [-0.76, 1.93, 24.64], [0.59, 3.28, 23.91], [-0.71, 1.92, 22.6], [-2.52, 2.44, 21.79], [1.99, 4.58, 21.24]], "largest_force_eV_per_A": 0.075}, "run_times": ["structure search with the learned potential PET-MAD and D3 (120 atoms): 165 s on 16 vCPUs (AMD EPYC).", "r²SCAN+rVV10 relaxation of a slab in our DFT code, 5 runs (60 to 120 atoms): 74 to 1,372 s each on 16 vCPUs (AMD EPYC, Intel Xeon).", "r²SCAN+rVV10 single point of a slab in our DFT code, 5 runs (60 to 120 atoms): 37 to 832 s each on 16 vCPUs (AMD EPYC, Intel Xeon)."]}